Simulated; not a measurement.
{"formula": "SrBi2Te4", "space_group": "Cmcm", "property": "effective masses", "method": {"name": "r²SCAN+rVV10 without spin–orbit coupling or phonons, as the bare bands' conductivity masses, averaged over each edge's carriers at 300 K", "program": "The DFT code and BoltzTraP2 26.3.1", "known_error": "In our tests on two lead chalcogenides, of whose gaps spin–orbit coupling takes much, masses without it were about four times the measured ones or more."}, "notes": ["A carrier's mass is the harmonic mean over directions.", "The distance to the next band is the least at one k-point, among the states within 0.1 eV of the edge.", "Coordinates of k are in the reciprocal axes of the conventional cell.", "The remaining notes are on the crystal's structure and ground state.", "Without spin–orbit coupling, the gap in r²SCAN+rVV10 of a compound of Pb, Bi or Po can be far wider than the real one, as it is in PbTe and Bi₂Te₃.", "With spin–orbit coupling a gap in r²SCAN+rVV10 is usually too narrow, so it needn't be nearer the real one than the gap without."], "caution": "Some of these results are doubtful; see the notes after them.", "values": {"electron_mass_mₑ": 0.2, "electron_masses_by_direction_mₑ": {"along a": 0.11, "along b": 0.25, "along c": 0.45}, "electron_density_of_states_mass_mₑ": 0.27, "effective_density_of_conduction_states_at_300_K_per_cm3": 3.5e+18, "conduction_bottom_at": "zone-boundary point k = (0, 1, 0)", "distance_to_the_next_conduction_band_eV": 0.01, "hole_mass_mₑ": 0.59, "hole_masses_by_direction_mₑ": {"along c": 0.36, "along b": 0.78, "along a": 1.0}, "hole_density_of_states_mass_mₑ": 0.59, "effective_density_of_valence_states_at_300_K_per_cm3": 1.1e+19, "valence_top_at": "Γ", "distance_to_the_next_valence_band_eV": 0.06}, "structure": {"cell": {"a": 4.457, "b": 14.616, "c": 15.355}, "sites": [["Sr", "4c", 0, 0.1139, 0.25], ["Bi", "8f", 0, 0.3652, 0.0709], ["Te", "4a", 0, 0, 0], ["Te", "4c", 0, 0.4533, 0.25], ["Te", "8f", 0, 0.2745, 0.6167]], "relaxed_in": "r²SCAN+rVV10", "starting_structure": "a calculated one from the Alexandria database"}, "ground_state": {"method": "r²SCAN+rVV10", "program": "dft", "energy_above_hull_meV_per_atom": 74, "magnetic_order": "none"}, "notes_on_the_results": {"notes": ["Spin–orbit coupling, which is left out, takes much of HSE06's gap, so the real masses may be far from these, and even several times lighter.", "With spin–orbit coupling HSE06 leaves little or no gap, so the real crystal may be a semimetal without these band edges.", "The remaining notes are on the crystal's structure and ground state.", "Spin–orbit coupling takes the ground state's density of states at the Fermi level from 0.00 to 0.03 per eV per atom."]}, "run_times": {"this_property": ["r²SCAN+rVV10 single point with band energies, 6 runs (14 atoms, 48 k-points): from 8 s (bands at 30 k-points) to 33 s (bands at 253 k-points) on 16 vCPUs, summing to 2.1 min.", "BoltzTraP2, band interpolation and Boltzmann transport (14 atoms, 9 bands, 671 irreducible k-points): 12 s on 4 vCPUs (AMD EPYC).", "Together these used 35 vCPU-minutes."]}}